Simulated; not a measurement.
{"formula": "LiFePO4", "space_group": "Pnma", "property": "relaxed structure and ground state", "method": {"name": "PBE", "program": "dft", "in_general": "The crystal is relaxed with density functional theory in a plane-wave PAW code, using PBE, a GGA functional, with spin. DFT starts from a learned potential's guess (PET-MAD or PET-OMat) where that lies near the starting structure, and from the starting structure too where the guess goes far. A few collinear magnetic orders are tried wherever a moment survives, and the relaxation keeps the starting symmetry unless such an order lowers it. All this is at 0 K, for perfectly ordered crystals, without zero-point energy, spin–orbit coupling, a Hubbard U or long-range dispersion forces."}, "structure": {"cell": {"a": 10.411, "b": 6.041, "c": 4.734}, "sites": [["Li", "4a", 0, 0, 0], ["Fe", "4c", 0.2169, 0.25, 0.4774], ["P", "4c", 0.4039, 0.25, 0.9234], ["O", "4c", 0.0415, 0.25, 0.7064], ["O", "4c", 0.4044, 0.25, 0.2482], ["O", "8d", 0.1679, 0.5451, 0.2909]], "relaxed_in": "PBE", "starting_structure": "a measured one from the Crystallography Open Database", "before_relaxation": {"space_group": "Pnma", "cell": {"a": 10.336, "b": 6.006, "c": 4.693}, "sites": [["Li", "4a", 0, 0, 0], ["Fe", "4c", 0.2178, 0.25, 0.4749], ["P", "4c", 0.4051, 0.25, 0.9184], ["O", "4c", 0.0426, 0.25, 0.7055], ["O", "4c", 0.4029, 0.25, 0.2431], ["O", "8d", 0.1657, 0.5468, 0.285]]}}, "values": {"volume_Å3_per_atom": 10.63, "density_g_per_cm3": 3.52, "formation_energy_eV_per_atom": -1.926, "band_gap_eV": 0.5, "least_direct_gap_eV": 0.5, "magnetic_order": "antiferromagnetic", "net_spin_moment_μB_per_formula_unit": 0.0, "largest_atomic_spin_moment_μB": 3.3}, "measured": ["Measured at 293 K: a = 10.336 Å, b = 6.006 Å and c = 4.693 Å (Janssen et al., Chemistry of Materials, 2013; COD 4001845). The relaxed volume is 2.2% larger. In the measured cell, the relaxed fractional coordinates put every atom within 0.04 Å of its measured place."], "notes_on_the_results": {"notes": ["Relaxed LiFePO₄: space group Pnma, 28 atoms in the primitive cell, 10.63 Å³ per atom, 3.52 g/cm³", "Neighbours: Li has 6 O (2 at 2.10, 2 at 2.17 and 2 at 2.24 Å) [LiO₆ octahedron, angles 70 to 110°]. Fe has 6 O at 2.05 to 2.27 Å [FeO₆ octahedron, uneven bonds, angles 66 to 120°]. P has 4 O (1 at 1.54, 1 at 1.56 and 2 at 1.58 Å). O1 has 1 P at 1.56 Å, 2 Li at 2.10 Å and 1 Fe at 2.12 Å. O2 has 1 P at 1.54 Å, 2 Li at 2.17 Å and 1 Fe at 2.23 Å. O3 has 1 P at 1.58 Å, 2 Fe at 2.05 and 2.27 Å and 1 Li at 2.24 Å. The shortest Li–Li distance is 3.02 Å, Li–Fe 3.31 Å and Fe–Fe 3.90 Å.", "Formation energy: −1.926 eV per atom, from bcc Li (space group Im-3m), ferromagnetic bcc Fe (space group Im-3m), black P (space group Cmce; measured enthalpies usually start from red P or else from white P, which lies higher) and O₂ molecules.", "Magnetism: antiferromagnetic, with no net moment. Spins are opposed in all of the Fe–Fe pairs at 3.90 Å and in none at 4.73 Å. The spins form alternating (010) layers, 3.0 Å apart. The moments within atomic spheres, whose radii are about 0.4 of each atom's shortest bond and so grow with it, are Fe ±3.30 μB.", "This is the lowest state found from 14 collinear starts. On the structure relaxed from parallel spins, rougher runs with fewer k-points give the states these energies in meV per Fe, by the share of Fe–Fe pairs that are opposed: this order (all at 3.90 Å, all at 5.45 Å and none at 5.64 Å), −25; half at 3.90 Å, half at 5.45 Å and none at 5.64 Å, −19.1; half at 3.90 Å, half at 5.45 Å and half at 5.64 Å, −18.6; all at 3.90 Å, none at 5.45 Å and all at 5.64 Å, −18.5; parallel, 0. With each relaxed and with the full k-points, this state lies 26 meV per Fe below parallel spins. The list leaves out further states, from −18.2 up.", "Band gap (PBE): 0.50 eV, direct, at the zone-boundary point k = (0, 0.5, 0.5). Here k is in the reciprocal axes of the conventional cell."]}, "run_times": {"this_calculation": ["The learned potential PET-OMat, first guess at the structure, which DFT may not use (28 atoms): 9 s on 4 vCPUs (Intel Xeon).", "PBE single point, 9 runs (28 atoms): from 8 s (40 k-points, light settings) to 76 s (40 k-points, spin-polarised, light settings) on 4 vCPUs, summing to 4.6 min.", "PBE single point, 11 runs (spin-polarised): from 11 s (56 atoms, 20 k-points, light settings) to 53 s (28 atoms, 126 k-points) on 16 vCPUs, summing to 4.2 min.", "PBE relaxation, 2 runs (28 atoms, spin-polarised): 79 s (90 k-points, 7 steps) and 2.5 min (72 k-points, 6 steps) on 16 vCPUs.", "PBE single point with band energies, 3 runs (28 atoms, 126 k-points, spin-polarised): from 29 s (bands at 22 k-points) to 56 s (bands at 7 k-points) on 16 vCPUs, summing to 2.3 min.", "Together these used 3.0 vCPU-hours."]}}